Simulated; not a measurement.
{"formula": "Ba2Pt3AgGa4", "space_group": "P-4m2", "property": "plasma frequency and Fermi velocity", "method": {"name": "r²SCAN", "program": "The DFT code and BoltzTraP2 26.3.1", "known_error": "In our tests on 28 metals, its plasma frequencies missed the measured ones by 13% in the median and were mostly too high, most of all in the magnets Fe and FeSn, at 1.7 and 2.6 times the measured."}, "notes": ["BoltzTraP2 interpolated the bands from 252 irreducible k-points. The sums over the Fermi surface are at 300 K, without spin–orbit coupling. The plasma frequency is Drude's, unscreened. All electrons are taken to have one mean free path λ, which isn't calculated. Correlations that make electrons heavier are left out."], "values": {"plasma_frequency_eV": 3.89, "rms_fermi_velocity_1e5_m_per_s": 4.77, "resistivity_times_mean_free_path_1e-16_ohm_m2": 16.3, "lowest_plasma_frequency_eV": 2.53, "highest_plasma_frequency_eV": 4.41, "resistivity_times_mean_free_path_along_best_axis_1e-16_ohm_m2": 12.5, "resistivity_times_mean_free_path_along_worst_axis_1e-16_ohm_m2": 40.9}, "structure": {"cell": {"a": 4.556, "c": 10.346}, "sites": [["Ba", "2g", 0, 0.5, 0.2504], ["Pt", "1a", 0, 0, 0], ["Pt", "2g", 0, 0.5, 0.6218], ["Ag", "1b", 0.5, 0.5, 0], ["Ga", "1c", 0.5, 0.5, 0.5], ["Ga", "1d", 0, 0, 0.5], ["Ga", "2g", 0, 0.5, 0.8766]], "relaxed_in": "r²SCAN", "starting_structure": "a calculated one from the Alexandria database"}, "ground_state": {"method": "r²SCAN", "program": "dft", "energy_above_hull_meV_per_atom": 39, "magnetic_order": "none"}, "notes_on_the_results": {"notes": ["The plasma frequency is 4.41 eV in the ab plane and 2.53 along c, with a root mean square of 3.89. On their own k-mesh, these sums have 0.55 states per eV and atom at the Fermi level.", "The resistivity times λ is 12.5 × 10⁻¹⁶ Ω m² in the ab plane and 40.9 along c, with a harmonic mean of 16.3."]}, "run_times": {"this_property": ["r²SCAN single point with band energies (10 atoms, 196 k-points, bands at 50 k-points): 29 s on 4 vCPUs (AMD EPYC).", "r²SCAN single point with band energies, 4 runs (10 atoms, 196 k-points): from 17 s (bands at 105 k-points) to 35 s (bands at 320 k-points) on 16 vCPUs (AMD EPYC), summing to 1.8 min.", "BoltzTraP2, band interpolation and Boltzmann transport, 3 runs (10 atoms, 10 bands): from 6 s (50 irreducible k-points) to 7 s (252 irreducible k-points) on 4 vCPUs (AMD EPYC), summing to 20 s.", "Together these used 31 vCPU-minutes."]}}